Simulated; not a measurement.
{"formula": "NbOBr3", "space_group": "P-42_1m", "property": "electronic permittivity and Born charges", "method": {"name": "HSE06 perturbation theory, with the ions held, on the structure from r²SCAN+rVV10", "program": "dft", "known_error": "In our tests of HSE06 on 19 crystals without moments, the electronic permittivity was typically 2% from the measured one, and at worst 35% too low."}, "notes": ["The indices and the reflectance, at normal incidence, hold well below the gap and above the vibrations, and the polarisability is by Clausius and Mossotti's relation. A single permittivity is a mean over directions, and the single index and the reflectance follow from the mean electronic permittivity. The principal indices are listed lowest first, and the birefringence is their spread.", "Tensors have x along a and y in the plane of a and b, and a Born tensor is that of the atom at its site's listed position, with a row for each direction of the field. An element's sites are numbered in the structure's order.", "The structure's stability wasn't tested in HSE06.", "The remaining notes are on the crystal's structure and ground state.", "The gap of a halide in r²SCAN+rVV10 is typically 25 to 35% too narrow, by our tests."], "values": {"electronic_permittivity": 4.37, "refractive_index": 2.09, "principal_refractive_indices": [2.058, 2.106, 2.106], "birefringence": 0.048, "reflectance_below_the_gap": 0.124, "electronic_polarisability_Å3_per_formula_unit": 16.4, "electronic_permittivity_tensor": [[4.43, 0, 0], [0, 4.43, 0], [0, 0, 4.23]], "born_charges_e": [{"site": "Nb", "mean": 5.56, "tensor": [[4.55, 0.39, 0.51], [0.39, 4.55, 0.51], [0.24, 0.24, 7.59]]}, {"site": "O", "mean": -2.82, "tensor": [[-0.84, -0.21, -0.41], [-0.21, -0.84, -0.41], [-0.18, -0.18, -6.78]]}, {"site": "Br1", "mean": -1.06, "tensor": [[-1.44, 0.43, -0.05], [0.43, -1.44, -0.05], [-0.02, -0.02, -0.31]]}, {"site": "Br2", "mean": -0.84, "tensor": [[-0.26, 0.06, 0], [0.18, -2.01, -0.19], [0.01, -0.11, -0.25]]}]}, "structure": {"cell": {"a": 11.576, "c": 3.884}, "sites": [["Nb", "4e", 0.1255, 0.6255, 0.204], ["O", "4e", 0.1153, 0.6153, 0.7458], ["Br", "4e", 0.3933, 0.8933, 0.7381], ["Br", "8f", 0.1058, 0.8346, 0.2532]], "relaxed_in": "r²SCAN+rVV10", "starting_structure": "a calculated one from the Materials Project"}, "ground_state": {"method": "r²SCAN+rVV10", "program": "dft", "energy_above_hull_meV_per_atom": 0, "magnetic_order": "none"}, "run_times": {"this_property": ["HSE06 single point (20 atoms, 12 k-points): 22 s on 16 vCPUs (AMD EPYC).", "HSE06 DFPT permittivity and Born charges with their ground state (20 atoms, 12 k-points, further k-points of its own for the field's response): 69 s on 32 vCPUs (AMD EPYC).", "Together these used 43 vCPU-minutes."]}}